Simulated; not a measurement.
{"formula": "Mg3Co2Al7", "space_group": "C2/c", "property": "relaxed structure and formation energy", "method": {"name": "r²SCAN", "program": "dft", "known_error": "On alloys and other crystals with few anions or none in our tests, it missed measured formation enthalpies by 0.05 eV per atom and volumes by 1.5% on average. Its competing phases and elements may have used any of our builds. Put on one zero, their energies agreed within 0.13 meV per atom in nine of ten, but about one magnetic run in fifty ended in another state."}, "notes": ["A learned potential took the relaxation's first steps, and DFT finished it. No distortion of lower symmetry was looked for, except any that an order of spins or orbitals brings, so the crystal may be unstable against one.", "The hull is built from a list of measured and predicted phases of these elements, in the same method. Most of those were relaxed by a learned potential and then loosely by DFT, which in a few left the potential's cell as it was.", "In our tests the cohesive energies of 22 transition metals missed by 0.4 eV per atom on average, and a compound carries its elements' errors in proportion.", "The states at the Fermi level are averaged over about 0.1 eV.", "A label such as Mg1 counts that element's sites, in the structure's order.", "The formation energy is relative to hcp Mg, ferromagnetic fcc Co (lower in r²SCAN than its usual form) and fcc Al.", "Our list of phases has no other structure of this formula, so none was compared.", "r²SCAN puts the magnetic metals Cr, Fe and Co too low in energy beside many of their compounds, so one that has been made can seem unstable, most of all where that element is among its competing phases. In our tests, the formation energies of CoSb, Co₂P, Zr₂Co, HfCo₂, FeGe, FeSi and Cr₃Si lay about 0.1 to 0.2 eV per atom above measured ones, but those of Pt's alloys with Cr or Fe (CrPt₃, FePt, FePt₃ and Fe₃Pt) lay about as far below."], "values": {"formation_energy_eV_per_atom": -0.184, "energy_above_hull_meV_per_atom": 66, "cohesive_energy_eV_per_atom": 3.49, "band_gap_eV": 0.0, "states_at_fermi_level_per_eV_per_atom": 0.36, "unenhanced_sommerfeld_coefficient_mJ_per_K2_per_mol_of_atoms": 0.84, "density_g_per_cm3": 3.14, "volume_Å3_per_atom": 16.73, "magnetic_order": "none", "dimensions_of_bonding": 3, "is_polar": false, "nearest_neighbours_Å": {"Co–Al": 2.35, "Mg–Co": 2.59}, "neighbours": {"Mg1": "2 Co at 2.66 Å, 8 Al at 2.85 to 3.19 Å and 4 Mg (2 at 3.32 and 2 at 3.36 Å)", "Mg2": "2 Co at 2.59 and 2.69 Å, 9 Al at 2.82 to 3.31 Å and 2 Mg at 3.32 and 3.36 Å", "Co": "6 Al at 2.35 to 2.47 Å and 3 Mg (1 at 2.59, 1 at 2.66 and 1 at 2.69 Å)", "Al1": "2 Co at 2.35 Å (169° apart), 6 Al (2 at 2.64, 2 at 2.77 and 2 at 2.82 Å) and 2 Mg at 3.25 Å", "Al2": "2 Co at 2.42 Å (72° apart), 6 Al at 2.73 to 3.00 Å and 4 Mg at 2.95 to 3.31 Å", "Al3": "2 Co at 2.42 and 2.46 Å (71° apart), 5 Al at 2.72 to 2.83 Å and 4 Mg at 2.85 to 3.19 Å", "Al4": "1 Co at 2.47 Å, 5 Al at 2.64 to 3.00 Å and 4 Mg at 2.82 to 2.94 Å"}, "shortest_distances_of_other_pairs_Å": {"Co–Co": 2.83}, "lowest_mixture_of_other_formulas": [{"formula": "CoAl3", "space_group": "P6_3/mmc", "share_of_atoms": 0.444, "formation_energy_eV_per_atom": -0.366, "structure_is_by_analogy": true}, {"formula": "Co2Al9", "space_group": "P2_1/c", "share_of_atoms": 0.306, "formation_energy_eV_per_atom": -0.283, "structure_is_from": "the Materials Project"}, {"formula": "Mg", "share_of_atoms": 0.25}], "energy_above_that_mixture_meV_per_atom": 66}, "structure": {"cell": {"a": 9.061, "b": 9.386, "c": 9.468, "beta": 94.38}, "sites": [["Mg", "4e", 0, 0.1579, 0.25], ["Mg", "8f", 0.2132, 0.4425, 0.3054], ["Co", "8f", 0.2432, 0.2762, 0.8523], ["Al", "4e", 0, 0.7477, 0.25], ["Al", "8f", 0.08, 0.3769, 0.0161], ["Al", "8f", 0.1173, 0.0821, 0.97], ["Al", "8f", 0.216, 0.3413, 0.5992]], "relaxed_in": "r²SCAN", "before_relaxation": {"source": "a guess, made by putting other elements into another crystal's structure, and relaxing or resizing it with learned potentials", "space_group": "C2/c", "cell": {"a": 9.018, "b": 9.369, "c": 9.442, "beta": 94.07}, "sites": [["Mg", "4e", 0, 0.1492, 0.25], ["Mg", "8f", 0.2046, 0.4416, 0.3053], ["Co", "8f", 0.2425, 0.276, 0.8539], ["Al", "4e", 0, 0.7513, 0.25], ["Al", "8f", 0.077, 0.3747, 0.0175], ["Al", "8f", 0.1203, 0.0794, 0.9698], ["Al", "8f", 0.2161, 0.3419, 0.5996]]}}, "notes_on_the_results": {"notes": ["The relaxed crystal is itself among the listed phases, one built by analogy with a form of Mg₃Co₂Ga₇.", "No lower state came from starting with parallel or opposed spins. The first, coarse run had moments, which died in the relaxation."]}, "run_times": {"relaxation_and_ground_state": ["The learned potential PET-OMat, first guess at the structure, which DFT may not use (24 atoms): 9 s on 4 vCPUs (Intel Xeon).", "r²SCAN single point, 11 runs: from 9 s (24 atoms, 30 k-points, spin-polarised) to 34 s (48 atoms, 48 k-points, spin-polarised, light settings) on 16 vCPUs (AMD EPYC), summing to 3.2 min.", "r²SCAN relaxation, 2 runs (24 atoms, 96 k-points, spin-polarised, 5 steps): 24 to 34 s each on 16 vCPUs (AMD EPYC).", "r²SCAN single point with band energies (24 atoms, 120 k-points, bands at 202 k-points): 36 s on 16 vCPUs (AMD EPYC).", "Together these used 78 vCPU-minutes."]}}